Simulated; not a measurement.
{"formula": "Mo2P4O15", "space_group": "P2_1", "property": "refractive index and optical absorption", "method": {"name": "r²SCAN+U by independent particles, moved to HSE06's gap, without excitons, local fields, phonons or spin–orbit coupling", "program": "dft", "known_error": "We have no test on magnets, and in our tests on 54 other crystals with direct gaps over 1.2 eV, it missed the refractive index measured below the gap by 3% on average."}, "notes": ["Those differ slightly, which adds to the error of any difference between the runs, and can by itself fail a check.", "In a magnet one shift for all transitions is crude, and those within an ion's own shell, which colour many such crystals, are missing.", "The onsets share the error of HSE06's gap. In our one test on a magnet of a 4d or 5d metal HSE06's gap was about 2 eV wider than the measured one, and in 44 magnetic insulators of 3d metals it missed by 0.7 eV on average.", "Coordinates of k are in the reciprocal axes of the conventional cell.", "The remaining notes are on the crystal's structure and ground state.", "The gap in r²SCAN+U may be too narrow, but a U on Mo or W can also open a gap in a crystal that is really a metal.", "r²SCAN+U can choose the wrong magnetic order, or give one to a crystal that really has none.", "A U can give moments to a compound with one d electron that really has none, as it does the metal SrVO₃, and VO₂, whose ions really pair."], "caution": "Some of these results are doubtful; see the notes after them.", "values": {"refractive_index_at_long_wavelengths": 1.76, "electronic_permittivity": 3.09, "refractive_index_at_589_nm": 1.79, "refractive_index_at_589_nm_by_polarisation": {"at 4° from a": 1.73, "nearly perpendicular to the ab plane": 1.81, "along b": 1.84}, "birefringence_at_long_wavelengths": 0.099, "birefringence_at_589_nm": 0.109, "abbe_number": 28, "onset_of_direct_absorption_at_1_per_μm_eV": 3.31, "onset_above_band_gap_eV": 0.01, "onset_of_direct_absorption_at_10_per_μm_eV": 4.82, "direct_absorption_at_589_nm_per_μm": 0, "efficiency_of_an_ideal_solar_cell_0.5_μm_thick_by_direct_absorption_percent": 1.2}, "structure": {"cell": {"a": 8.351, "b": 6.64, "c": 10.843, "beta": 105.84}, "sites": [["Mo", "2a", 0.1912, 0, 0.4075], ["Mo", "2a", 0.2109, 0.9945, 0.9042], ["P", "2a", 0.1742, 0.3087, 0.142], ["P", "2a", 0.1898, 0.6976, 0.6574], ["P", "2a", 0.4152, 0.3752, 0.6109], ["P", "2a", 0.4178, 0.6298, 0.1442], ["O", "2a", 0.016, 0.4222, 0.0753], ["O", "2a", 0.0371, 0.5816, 0.5834], ["O", "2a", 0.1541, 0.7851, 0.3274], ["O", "2a", 0.1608, 0.1625, 0.7872], ["O", "2a", 0.1612, 0.1867, 0.2555], ["O", "2a", 0.1897, 0.748, 0.793], ["O", "2a", 0.2272, 0.8785, 0.5854], ["O", "2a", 0.2445, 0.1915, 0.0496], ["O", "2a", 0.2801, 0.2749, 0.5118], ["O", "2a", 0.3085, 0.7811, 0.0612], ["O", "2a", 0.3125, 0.4746, 0.2003], ["O", "2a", 0.3446, 0.5486, 0.6797], ["O", "2a", 0.4454, 0.9632, 0.4337], ["O", "2a", 0.4632, 0.0181, 0.9126], ["O", "2a", 0.4805, 0.2234, 0.7242]], "relaxed_in": "r²SCAN+U (U = 2.7 eV on Mo)", "starting_structure": "a calculated one from the Materials Project"}, "ground_state": {"method": "r²SCAN+U", "program": "dft", "energy_above_hull_meV_per_atom": 0, "magnetic_order": "antiferromagnetic"}, "notes_on_the_results": {"notes": ["Every transition is moved up by 0.42 eV, which makes the least direct gap 3.31 eV, as in HSE06. That is also its band gap, to within 0.02 eV.", "The transition across r²SCAN+U's least direct gap, at the zone-boundary point k = (0.5, 0, 0), is weak: its Kane energy 2|p|²/m is 0.02 eV, as a mean over polarisations. The first transition at that point whose mean Kane energy is 1 eV or more lies 2.72 eV higher.", "Some polarisation reaches 1 per μm at 3.31 eV, and each has done so by 3.81 eV. But they don't all reach it at once until 3.99 eV.", "Up to 10 eV, the mean ε₂, smoothed, has peaks of 0.24 at 4.1 eV, 2.5 at 5.5 eV, 2.2 at 6.8 eV and 2.0 at 8.6 eV.", "HSE06 can hold up moments and open a false gap in a compound of a 4d or 5d metal that is really a metal, as many ruthenates and molybdates are.", "The remaining notes are on the crystal's structure and ground state.", "The crystal's relaxation began in space group Pc with 42 atoms in the primitive cell, and didn't keep that symmetry.", "The pattern of the opposed spins is in doubt, since the order that was lowest in rougher runs seems to lack a change of structure by which the ground state gained."]}, "run_times": {"this_property": ["HSE06 single point with band energies (42 atoms, 18 k-points, bands at 7 k-points, spin-polarised): 2.6 min on 32 vCPUs (AMD EPYC).", "PBEsol+U single point, 2 runs (42 atoms, 8 k-points, spin-polarised): 35 to 43 s each on 4 vCPUs (AMD EPYC).", "PBEsol+U search for the lowest filling of the orbitals (42 atoms, 8 k-points, spin-polarised, light settings): 89 s on 4 vCPUs (AMD EPYC).", "HSE06 single point with band energies (42 atoms, 18 k-points, bands at 7 k-points, spin-polarised): 15 min on 32 vCPUs (AMD EPYC).", "r²SCAN+U single point with independent-particle optics, 2 runs (42 atoms, 72 k-points, spin-polarised): 3.3 min (1 k-point for the optics, 85 empty bands) and 41 min (144 empty bands) on 16 vCPUs (AMD EPYC).", "Together these used 22 vCPU-hours."]}}